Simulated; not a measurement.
{"formula": "RbK(BH4)2", "space_group": "R-3m", "property": "spin–orbit splittings at the band edges", "method": {"name": "r²SCAN with spin–orbit coupling", "program": "dft", "known_error": "In our tests on 11 semiconductors with no atom heavier than tellurium, r²SCAN's split-off energies were typically 5% under the measured ones (in Carrier and Wei, arXiv:cond-mat/0403409), while its gaps are usually too narrow, and its spin splittings have had only one test against measurement (Sakano et al., arXiv:1205.3005)."}, "notes": ["The bands, and so the gap, were made self-consistent with spin–orbit coupling, with no atom moved.", "The crystal has an inversion, which with time reversal keeps every level twofold, so no band's spins are split.", "Coordinates of k are in the reciprocal axes of the conventional cell.", "The remaining notes are on the crystal's structure and ground state.", "The gap in r²SCAN is typically 20 to 30% too narrow, by our tests."], "values": {"r²SCAN_gap_without_the_coupling_eV": 6.51, "r²SCAN_gap_with_the_coupling_eV": 6.51, "valence_top_at": "Γ", "conduction_bottom_at": "zone-boundary point k = (0, 0.5, 1)", "valence_spin_splitting_meV": 0, "valence_spin_splitting_coefficient_α_eV_Å": 0, "conduction_spin_splitting_meV": 0, "conduction_spin_splitting_coefficient_α_eV_Å": 0}, "structure": {"cell": {"a": 4.841, "c": 22.792}, "sites": [["Rb", "3a", 0, 0, 0], ["K", "3b", 0, 0, 0.5], ["B", "6c", 0, 0, 0.2447], ["H", "6c", 0, 0, 0.1909], ["H", "18h", 0.1375, 0.8625, 0.2628]], "relaxed_in": "r²SCAN", "starting_structure": "a calculated one, made by putting other elements into a structure from the Materials Project or the Crystallography Open Database and relaxing it with the learned potential PET-OMat"}, "ground_state": {"method": "r²SCAN", "program": "dft", "energy_above_hull_meV_per_atom": 1, "magnetic_order": "none"}, "notes_on_the_results": {"notes": ["Without the coupling, the valence edge at Γ has three levels within 39 meV. With it, the second pair of levels there lies 38 meV lower than the first, and the third 42 meV lower. The closest fit to one threefold level has a split-off energy of 5.9 meV. That doesn't count as a value, since unrelated levels can fit so small an energy by chance.", "Without the coupling, the conduction edge isn't a threefold level that lies clear of the other bands, so it gets no split-off energy."]}, "run_times": {"this_property": ["r²SCAN+SOC single point with band energies (12 atoms, 64 k-points, with a search for the band edges over many further k-points): 5 s on 16 vCPUs (AMD EPYC)."]}}